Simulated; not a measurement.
{"formula": "LaLuO3", "space_group": "Pnma", "property": "band gap", "method": {"name": "HSE06, without phonons or spin–orbit coupling, but for the values that name the coupling", "program": "dft"}, "notes": ["The change that spin–orbit coupling makes to the gap is from HSE06 made self-consistent with it.", "Coordinates of k are in the reciprocal axes of the conventional cell."], "values": {"band_gap_eV": 6.36, "gap_type": "direct", "valence_top_at": "Γ", "conduction_bottom_at": "Γ", "least_direct_gap_eV": 6.36, "band_gap_with_spin_orbit_eV": 6.33, "gap_type_with_spin_orbit": "indirect", "conduction_bottom_with_spin_orbit_at": "near k = (0, 0, 0.33)", "least_direct_gap_with_spin_orbit_eV": 6.38}, "measured": ["The measured optical gap is 5.6 eV, at an unstated temperature, on a single crystal, taken here to be of the form with space group Pnma (quoted by Liu et al., Applied Physics Letters, 2010).", "A measured optical gap includes the effect of vibrations, which usually narrow it, by as much as 1 eV in the widest gaps. The exciton's binding lowers it too, and only some calculations include that. It can lie above a calculated one where the gap is indirect or forbidden, or where it is read from a Tauc plot, which depends on the kind of transition that is assumed.", "Measured: optical gap 5.6 eV (perovskite)."], "structure": {"cell": {"a": 6.007, "b": 8.373, "c": 5.819}, "sites": [["La", "4c", 0.049, 0.25, 0.4856], ["Lu", "4a", 0, 0, 0], ["O", "4c", 0.4496, 0.25, 0.6199], ["O", "8d", 0.1964, 0.5637, 0.6947]], "relaxed_in": "r²SCAN", "starting_structure": "a calculated one from the Materials Project"}, "ground_state": {"method": "r²SCAN", "program": "dft", "energy_above_hull_meV_per_atom": 0, "band_gap_eV": 4.65, "magnetic_order": "none"}, "notes_on_the_results": {"on_the_method": {"known_error": "In our tests on 19 crystals other than halides to which it gave over 6 eV, HSE06 missed the measured gap, mostly an edge of absorption, by 0.65 eV on average, and was usually too narrow."}}, "run_times": {"this_property": ["HSE06 single point with band energies, 2 runs (20 atoms, bands at 1 k-point): 52 s (3×3×3 k-mesh) and 78 s (24 k-points) on 16 vCPUs (AMD EPYC).", "r²SCAN+SOC single point with band energies (20 atoms, 24 k-points, with a search for the band edges): 6.3 min on 16 vCPUs (AMD EPYC).", "HSE06+SOC single point (20 atoms, 3×3×3 k-mesh): 19 min on 16 vCPUs (AMD EPYC).", "Together these used 7.4 vCPU-hours."]}}